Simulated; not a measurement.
{"formula": "MgGaAl6", "space_group": "Amm2", "property": "relaxed structure and formation energy", "method": {"name": "r²SCAN", "program": "dft", "known_error": "On alloys and other crystals with few anions or none in our tests, it missed measured formation enthalpies by 0.05 eV per atom and volumes by 1.5% on average. Its competing phases and elements may have used any of our builds. Put on one zero, their energies agreed within 0.13 meV per atom in nine of ten, but about one magnetic run in fifty ended in another state."}, "notes": ["A learned potential took the relaxation's first steps, and DFT finished it. No distortion of lower symmetry was looked for, except any that an order of spins or orbitals brings, so the crystal may be unstable against one.", "The hull is built from a list of measured and predicted phases of these elements, in the same method. Most of those were relaxed by a learned potential and then loosely by DFT, which in a few left the potential's cell as it was.", "The states at the Fermi level are averaged over about 0.1 eV.", "A label such as Al1 counts that element's sites, in the structure's order.", "The formation energy is relative to hcp Mg, α-Ga and fcc Al.", "Our list of phases has no other structure of this formula, so none was compared."], "values": {"formation_energy_eV_per_atom": 0.022, "energy_above_hull_meV_per_atom": 66, "cohesive_energy_eV_per_atom": 3.24, "band_gap_eV": 0.0, "states_at_fermi_level_per_eV_per_atom": 0.33, "unenhanced_sommerfeld_coefficient_mJ_per_K2_per_mol_of_atoms": 0.78, "density_g_per_cm3": 3.19, "volume_Å3_per_atom": 16.65, "magnetic_order": "none", "dimensions_of_bonding": 3, "is_polar": true, "nearest_neighbours_Å": {"Al–Al": 2.81, "Ga–Al": 2.81, "Mg–Ga": 2.85}, "neighbours": {"Mg": "2 Ga at 2.85 Å and 10 Al (2 at 2.86, 2 at 2.87 and 6 at 2.91 Å) [cuboctahedron]", "Ga": "10 Al at 2.81 to 2.91 Å and 2 Mg at 2.85 Å [cuboctahedron]", "Al1": "10 Al (4 at 2.83, 4 at 2.85 and 2 at 2.88 Å) and 2 Ga at 2.85 Å [cuboctahedron]", "Al2": "10 Al (2 at 2.81, 6 at 2.85 and 2 at 2.91 Å) and 2 Mg at 2.91 Å [cuboctahedron]", "Al3": "8 Al (3 at 2.85, 2 at 2.86 and 3 at 2.88 Å), 2 Mg at 2.86 and 2.87 Å and 2 Ga at 2.89 Å [cuboctahedron]", "Al4": "2 Ga at 2.81 and 2.91 Å, 8 Al at 2.81 to 2.91 Å and 2 Mg at 2.91 Å [cuboctahedron]"}, "lowest_mixture_of_other_formulas": [{"formula": "Al", "share_of_atoms": 0.625}, {"formula": "MgGaAl", "space_group": "Pnma", "share_of_atoms": 0.375, "formation_energy_eV_per_atom": -0.119, "structure_is_from": "Alexandria"}], "energy_above_that_mixture_meV_per_atom": 66}, "structure": {"cell": {"a": 4.062, "b": 8.113, "c": 8.086}, "sites": [["Mg", "2a", 0, 0, 0], ["Ga", "2b", 0.5, 0, 0.2477], ["Al", "2a", 0, 0, 0.4957], ["Al", "2b", 0.5, 0, 0.7427], ["Al", "4d", 0, 0.2458, 0.7469], ["Al", "4e", 0.5, 0.2437, 0.4951]], "relaxed_in": "r²SCAN", "before_relaxation": {"source": "a calculated one from the Alexandria database", "space_group": "Amm2", "cell": {"a": 4.12, "b": 8.244, "c": 8.128}, "sites": [["Mg", "2a", 0, 0, 0], ["Ga", "2b", 0.5, 0, 0.248], ["Al", "2a", 0, 0, 0.4952], ["Al", "2b", 0.5, 0, 0.742], ["Al", "4d", 0, 0.2454, 0.7467], ["Al", "4e", 0.5, 0.2436, 0.4951]]}}, "notes_on_the_results": {"notes": ["No moments survive from a start with parallel spins."]}, "run_times": {"relaxation_and_ground_state": ["The learned potential PET-MAD, first guess at the structure, which DFT may not use (8 atoms): 12 s on 4 vCPUs (Intel Xeon).", "r²SCAN single point, 4 runs (8 atoms): from 7 s (216 k-points, light settings) to 17 s (700 k-points) on 4 vCPUs (AMD EPYC), summing to 46 s.", "r²SCAN relaxation, 2 runs (8 atoms, 5 steps): 8 s (300 k-points) and 12 s (700 k-points) on 16 vCPUs.", "r²SCAN single point with band energies (8 atoms, 320 k-points, bands at 274 k-points): 7 s on 16 vCPUs (AMD EPYC).", "Together these used 11 vCPU-minutes."]}}